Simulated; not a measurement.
{"series": "O on P in InP", "what_changes": "the dopant's concentration, and with it the shape of its ordered array", "about": "These values are gathered from the members' own records, and the series may have further members that aren't given here. A pair of members is compared in the methods that have both. The methods disagree on it if two put it in opposite orders, each by more than any stated margin, and it's otherwise too close to tell if one is within that margin. Signs are counted likewise. A percentage is null where the mean size is within the margin. Agreement between methods doesn't show that they're right.", "quantities": [{"quantity": "the gap between the cell's own filled and empty bands, at the undoped lattice, in eV", "methods_and_checks": ["Plane-wave PAW calculations in VASP 6.6.1 (our patched build) of ordered supercells with the undoped lattice, on r²SCAN's structures (with rVV10 in a layered host), with no spin–orbit coupling. Our own script unfolds their bands onto the host's. It's over the k-points that were run, and counts the dopant's own bands. It's negative where they overlap, and isn't given where the carriers are clearly free or a band is partly filled. "], "members": [{"member": "1.56% of the P sites (3.1×10²⁰ cm⁻³)", "note": "In TASK it has a moment. In r²SCAN and TASK its carriers are neither clearly free nor clearly bound. In r²SCAN, TASK and LAK a band edge isn't well defined.", "TASK": -0.067}, {"member": "3.12% of the P sites (6.1×10²⁰ cm⁻³)", "note": "In TASK it has a moment. In r²SCAN, TASK and LAK its carriers are neither clearly free nor clearly bound. In r²SCAN, TASK and LAK a band edge isn't well defined.", "TASK": -0.189}, {"member": "3.7% of the P sites (7.3×10²⁰ cm⁻³)", "note": "In HSE06, r²SCAN, TASK and LAK its carriers are neither clearly free nor clearly bound. In HSE06, r²SCAN, TASK and LAK a band edge isn't well defined."}, {"member": "6.25% of the P sites (1.2×10²¹ cm⁻³)", "note": "In HSE06, r²SCAN, TASK and LAK its carriers are neither clearly free nor clearly bound. In HSE06, r²SCAN, TASK and LAK a band edge isn't well defined."}]}, {"quantity": "the lattice's mean linear strain over the dopants' density, in Å³", "methods_and_checks": ["r²SCAN in VASP 6.6.1 (our patched build): the stress of an ordered supercell, relaxed at the undoped lattice, over the host's stiffness. Against measured lattices, for 17 dopants in Si, Ge, diamond, GaAs, GaSb and two oxides, the median error in the strain over the dopants' density was 0.25 Å³, or 9%, with every sign right, which passed our check. In those oxides, Nb's in SrTiO₃ was 1% too large, and Sn's in In₂O₃ 37% too small. It has no layered host."], "members": [{"member": "1.56% of the P sites (3.1×10²⁰ cm⁻³)", "note": "In TASK it has a moment. In r²SCAN and TASK its carriers are neither clearly free nor clearly bound. In r²SCAN, TASK and LAK a band edge isn't well defined.", "r²SCAN": -5.77}, {"member": "3.12% of the P sites (6.1×10²⁰ cm⁻³)", "note": "In TASK it has a moment. In r²SCAN, TASK and LAK its carriers are neither clearly free nor clearly bound. In r²SCAN, TASK and LAK a band edge isn't well defined.", "r²SCAN": -5.98}, {"member": "3.7% of the P sites (7.3×10²⁰ cm⁻³)", "note": "In HSE06, r²SCAN, TASK and LAK its carriers are neither clearly free nor clearly bound. In HSE06, r²SCAN, TASK and LAK a band edge isn't well defined.", "r²SCAN": -5.83}, {"member": "6.25% of the P sites (1.2×10²¹ cm⁻³)", "note": "In HSE06, r²SCAN, TASK and LAK its carriers are neither clearly free nor clearly bound. In HSE06, r²SCAN, TASK and LAK a band edge isn't well defined.", "r²SCAN": -5.95}]}]}